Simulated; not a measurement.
{"formula": "LaMgBi2", "space_group": "P4/nmm", "property": "electric field gradients and quadrupole couplings", "method": {"name": "r²SCAN+rVV10", "program": "dft", "known_error": "In our tests on 74 crystals, none a known magnet or with a U, 83 quadrupole couplings lay typically 10% from the measured ones, but small ones can be far off, and in four salts with nearly degenerate d orbitals Fe's Mössbauer splittings were mostly 1.6 to 3 times too large."}, "notes": ["The gradients are for atoms at rest. Vzz is the tensor's principal value of largest size. A coupling is the size of eQVzz/h, for the isotope's tabulated quadrupole moment Q (Stone, IAEA, INDC(NDS)-0833, 2021, and for Bi arXiv:2503.19488). A site's number counts its element's sites in the structure's order. The gradients are calculated with harder PAW data than usual, which can change the gradients at elements other than Bi by about a tenth.", "Spin–orbit coupling is left out, which can move the gradients at and beside Bi. In our tests it moved some heavy elements' by next to nothing, and Bi's in Bi₂Se₃ by over half.", "The gradients are those of the magnetic state, whose order, uneven filling of the orbitals or slight distortion can give a site a gradient or an asymmetry that the structure's symmetry forbids. Where it makes a site's atoms differ, the largest is given. An NQR line leaves out the hyperfine field of that order, which would split it.", "The remaining notes are on the crystal's structure and ground state.", "r²SCAN+rVV10 can give a metal moments that are too large, or that the real one lacks, and can choose the wrong order."], "caution": "Some of these results are doubtful; see the notes after them.", "structure": {"origin_choice": 2, "cell": {"a": 4.591, "c": 11.305}, "sites": [["La", "2c", 0.25, 0.25, 0.2794], ["Mg", "2a", 0.75, 0.25, 0], ["Bi", "2b", 0.75, 0.25, 0.5], ["Bi", "2c", 0.25, 0.25, 0.8258]], "relaxed_in": "r²SCAN+rVV10", "starting_structure": "a calculated one from the Alexandria database"}, "values": {"sites": {"La": {"Vzz_1e21_V_per_m2": -1.6, "asymmetry": 0.0, "isotope": "139La", "quadrupole_coupling_size_MHz": 7.95, "highest_NQR_line_MHz": 1.7}, "Mg": {"Vzz_1e21_V_per_m2": -0.13, "asymmetry": 0.0, "isotope": "25Mg", "quadrupole_coupling_size_MHz": 0.636, "highest_NQR_line_MHz": 0.191}, "Bi1": {"Vzz_1e21_V_per_m2": -74.4, "asymmetry": 0.0, "Vzz_axis": "along c", "isotope": "209Bi", "quadrupole_coupling_size_MHz": 759, "highest_NQR_line_MHz": 127}, "Bi2": {"Vzz_1e21_V_per_m2": 19.3, "asymmetry": 0.0, "Vzz_axis": "along c", "isotope": "209Bi", "quadrupole_coupling_size_MHz": 197, "highest_NQR_line_MHz": 32.8}}}, "ground_state": {"method": "r²SCAN+rVV10", "program": "dft", "energy_above_hull_meV_per_atom": 48, "magnetic_order": "ferromagnetic", "kind_of_order_is_decided_in_this_method": false}, "notes_on_the_results": {"notes": ["By Löwdin's projections, Bi1's p orbital along the axis of Vzz holds 1.34 electrons, and the two across it 1.01 each on average; Bi2's p orbital along the axis of Vzz holds 1.40 electrons, and the two across it 1.41 each on average. These counts move charge from anions to cations, so they compare only between sites with like neighbours, and to about 0.03 electron. In our tests such counts followed large changes of a gradient, but not always those of about 10%.", "At La and Mg, a coarser mesh of k-points may change the gradient by up to a quarter, or by 0.04 × 10²¹ V/m² where it is small."]}, "run_times": {"this_property": ["r²SCAN+rVV10 single point with electric field gradients, 2 runs (8 atoms, spin-polarised, 800 eV cutoff): 93 s (768 k-points) and 2.7 min (1,620 k-points) on 16 vCPUs (AMD EPYC).", "r²SCAN+rVV10 single point (8 atoms, 384 k-points, spin-polarised): 24 s on 16 vCPUs (AMD EPYC).", "Together these used 75 vCPU-minutes."]}}